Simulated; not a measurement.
{"formula": "ZnSnAs2", "space_group": "I-42d", "property": "an insulator's gap by GW with its levels iterated, and r²SCAN's screening held", "method": {"name": "evGW₀, starting from the crystal as relaxed in r²SCAN+rVV10", "program": "VASP 6.6.1; our DFT code", "as_run": ["evGW₀, by VASP on top of our DFT code's G₀W₀, on the structure that r²SCAN+rVV10 relaxed in our DFT code, without spin–orbit coupling or phonons. The levels in G are iterated, while the orbitals and the screening stay r²SCAN's."], "by_quantity": ["band gap, least direct gap: evGW₀"], "in_general": "The quasiparticle levels are put back into the Green's function until they reproduce themselves, while the orbitals and the screening stay r²SCAN's. That suits s and p semiconductors, and fails where r²SCAN's bands are poor. Spin–orbit coupling and phonons are left out. On nine simple solids it missed measured gaps, with phonons' effect removed, by 0.1 eV on average and 0.4 at worst. Our DFT code calculates the first step and VASP the further cycles. Our own scripts extrapolate the first step in plane waves and k-points, add the cycles' change, and interpolate onto denser bands."}, "notes": ["evGW₀, by VASP on top of our DFT code's G₀W₀, on the structure that r²SCAN+rVV10 relaxed in our DFT code, without spin–orbit coupling or phonons. The levels in G are iterated, while the orbitals and the screening stay r²SCAN's.", "Spin–orbit coupling on Sn can narrow the gap by tenths of an eV or more where its p or d states form a band edge, above all a degenerate one."], "structure": {"cell": {"a": 5.84, "c": 11.715}, "sites": [["Zn", "4a", 0, 0, 0], ["Sn", "4b", 0, 0, 0.5], ["As", "8d", 0.2262, 0.25, 0.125]], "relaxed_in": "r²SCAN+rVV10", "starting_structure": "a measured one from the Crystallography Open Database"}, "values": {"band_gap_by_evGW₀_in_eV": 0.74, "least_direct_gap_by_evGW₀_in_eV": 0.74}, "notes_on_the_results": {"notes": ["Band gap by evGW₀: 0.74 eV, direct, at Γ.", "Between the two edge states r²SCAN gives a gap of 0.39 eV, one step of GW from it gives 0.68 and evGW₀ gives 0.74.", "One step keeps only the share Z of the correction, 0.74 at the top and 0.75 at the bottom, and iterating the levels restores part of the rest.", "Convergence: the first step is our DFT code's, extrapolated in its k-mesh and basis, with a remainder that is fitted to higher cutoffs in small cells. What the cycles add to it is VASP's, on 16 k-points with the screening cut off at 100 eV. The numerical error is about ±0.08 eV, its largest part from the first step's extrapolations."], "on_the_method": {"caveats": ["The numerical error is about ±0.08 eV, its largest part from the first step's extrapolations."], "uncertainty_of_the_calculation": {"band gap": "0.08 eV"}}}, "run_times": {"this_calculation": ["Our DFT code, G₀W₀@r²SCAN quasiparticle energies with their ground state, 4 runs (8 atoms): from 40 s (4 k-points, 510 bands, 100 eV screening cutoff) to 4.9 min (32 k-points, 510 bands, 100 eV screening cutoff) on 4 vCPUs (Intel Xeon), summing to 10 min.", "Our DFT code, G₀W₀@r²SCAN quasiparticle energies with their ground state, 2 runs (8 atoms): 6.5 min (75 k-points, 510 bands, 100 eV screening cutoff) and 11 min (4 k-points, 1,974 bands, 260 eV screening cutoff) on 16 vCPUs (Intel Xeon).", "Our DFT code, r²SCAN+rVV10 single point with band energies, 2 runs (8 atoms, 147 k-points): 13 s (bands at 1 k-point) and 17 s (bands at 11 k-points) on 4 vCPUs (Intel Xeon)."]}}